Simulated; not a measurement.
{"formula": "Cu2Mg11O13", "space_group": "C2/m", "property": "effective masses", "method": {"name": "r²SCAN without spin–orbit coupling or phonons, as the bare bands' conductivity masses, averaged over each edge's carriers at 300 K", "program": "The DFT code and BoltzTraP2 26.3.1", "known_error": "We have no test on magnets or on bands as narrow as its electrons' and holes', whose masses depend strongly on the functional, and whose real carriers often hop as small polarons."}, "notes": ["A carrier's mass is the harmonic mean over directions.", "The distance to the next band is the least at one k-point, among the states within 0.1 eV of the edge.", "The moments are held in their order, which a real crystal may have lost at 300 K. Another order, even of nearly the same energy, can halve or double a heavy mass.", "Values are capped at 50 mₑ. A heavier mass is only rough, and the interpolation's noise can make it far too light.", "The magnetic cell is 4 times as large as the crystal's primitive cell. That folds the bands, so the next band can be the same one, brought from another wavevector.", "The remaining notes are on the crystal's structure and ground state.", "r²SCAN can choose the wrong magnetic order, or give one to a crystal that really has none."], "caution": "Some of these results are doubtful; see the notes after them.", "structure": {"cell": {"a": 38.923, "b": 4.165, "c": 3.002, "beta": 91.58}, "sites": [["Cu", "4i", 0.1537, 0, 0.1348], ["Mg", "2a", 0, 0, 0], ["Mg", "4i", 0.0764, 0, 0.0252], ["Mg", "4i", 0.231, 0, 0.2443], ["Mg", "4i", 0.3076, 0, 0.3008], ["Mg", "4i", 0.385, 0, 0.4298], ["Mg", "4i", 0.4617, 0, 0.4871], ["O", "2b", 0, 0.5, 0], ["O", "4i", 0.0382, 0, 0.5135], ["O", "4i", 0.1137, 0, 0.5236], ["O", "4i", 0.1937, 0, 0.7457], ["O", "4i", 0.2692, 0, 0.7585], ["O", "4i", 0.3463, 0, 0.8651], ["O", "4i", 0.4234, 0, 0.9716]], "relaxed_in": "r²SCAN", "starting_structure": "a calculated one from the Materials Project"}, "values": {"electron_mass_mₑ": 4.0, "electron_masses_by_direction_mₑ": {"along b": 1.4, "at 3° from c": "over 50", "at 3° from the normal to the bc plane": "over 50"}, "electron_density_of_states_mass_mₑ": 12, "effective_density_of_conduction_states_at_300_K_per_cm3": 1e+21, "distance_to_the_next_conduction_band_of_its_spin_eV": 0.0, "hole_mass_mₑ": 7.0, "hole_masses_by_direction_mₑ": {"along b": 2.8, "normal to the ab plane": 17, "along a": "over 50"}, "hole_density_of_states_mass_mₑ": 7.9, "effective_density_of_valence_states_at_300_K_per_cm3": 5.5e+20, "distance_to_the_next_valence_band_of_its_spin_eV": 0.0}, "ground_state": {"method": "r²SCAN", "program": "dft", "energy_above_hull_meV_per_atom": 29, "magnetic_order": "antiferromagnetic"}, "notes_on_the_results": {"notes": ["Electrons: 1.35 mₑ along b, 160 at 3° from c and 730 at 3° from the normal to the bc plane, with a harmonic mean of 4.01. Their density-of-states mass, with all bands and valleys, is 11.7 mₑ. At the edge's own wavevector, the next band of its spin lies 0.01 eV higher. Among the states within 0.1 eV of the edge, that vertical distance falls to zero.", "Holes: 2.78 mₑ along b, 16.6 normal to the ab plane and 180 along a, with a harmonic mean of 7.05. Their density-of-states mass, with all bands and valleys, is 7.87 mₑ. At the edge's own wavevector, the next band of its spin lies 0.01 eV lower. Among the states within 0.1 eV of the edge, that vertical distance falls to zero.", "The gap of these bands, 1.10 eV, is well under HSE06's, 3.62, but HSE06 can overstate the gaps of such compounds, so either may be the nearer.", "The remaining notes are on the crystal's structure and ground state.", "The crystal's relaxation began in space group Immm with 26 atoms in the primitive cell, and didn't keep that symmetry.", "Against the structure on which the magnetic orders were first compared, the lowest one's relaxation strains the crystal by up to 3.4% and shifts atoms by up to 0.27 Å.", "Without a U, the gap in r²SCAN of a compound with moments on an open d shell can be several times too narrow."]}, "run_times": {"this_property": ["r²SCAN single point with band energies, 11 runs (104 atoms, 40 k-points, spin-polarised): from 2.5 min (bands at 32 k-points) to 10 min (bands at 108 k-points) on 16 vCPUs (AMD EPYC), summing to 66 min.", "BoltzTraP2, band interpolation and Boltzmann transport (104 atoms, 16 bands, 504 irreducible k-points): 6 s on 4 vCPUs (AMD EPYC).", "Together these used 18 vCPU-hours."]}}